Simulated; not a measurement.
{"step": "HCOOH* + I* → HCOO* + HI*", "face": "Mo(110)", "about": "Part of a network of reactions for the thermal atomic layer deposition of Mo on itself. The slab was cut from the crystal at rev-vdW-DF2's lattice (a = 3.149 Å), and is 6.7 Å thick, with its lowest 50% of atoms held. In rev-vdW-DF2's tests of this slab with Cl, CO and an adatom, a finer k-mesh than the energies' moved an energy of adsorption by up to 0.03 eV (1.5%), a wider cell (where the site was the same) by 0.02 eV (0.8%), and more held layers by 0.02 eV (0.9%), where the percentages are of those energies' mean size. ", "method": "Plane-wave PAW DFT in our DFT code. rev-vdW-DF2 made the structures and vibrations, from starts that learned potentials proposed, and r²SCAN+rVV10, optB88-vdW and RPBE are single points on those structures. optB88-vdW is close kin to rev-vdW-DF2, so their agreement shows little, and RPBE has no dispersion, so it binds large fragments too weakly. A star marks what is adsorbed. Each fragment is alone in its cell on a clean face, where a film that grows is crowded and rough. Energies are electronic, with no zero-point energy unless they say so. The slab is Mo64, with its lowest 32 atoms held, in a cell of 1.12 nm² by 22.5 Å, with a dipole correction. Its k-mesh is 2×2 shifted for structures and 3×3 for energies, which are extrapolated from a Gaussian smearing of 0.2 eV. Each energy had a search for lower electronic states. rev-vdW-DF2's also tested for a magnet, and the other methods have spin only where it found one. Wavenumbers are with the slab held still, so by the reduced mass the stretch of a bond to one of its atoms is too low, by up to about half where that atom is much the lighter. Reactants and products are each at their lowest found, and apart, from runs that aren't among those timed here. Atoms count as bonded within 1.22 times the sum of their covalent radii plus 0.1 Å, and hollows of different stacking aren't told apart.", "search": "The learned potential PET-MAD began 18 scans and 40 guesses with the bonds half made, and refined the lowest, which it also tried at 24 other places. Another learned potential climbed from 32 copies of the lowest tops. DFT tried 2 of the lowest paths, and a lower one may exist. Moves between sites and conformers are taken to be faster than the step. One calculator jumped between all these structures, which is the likely cause of any warning on its trajectory's energy.", "known_errors": ["Against 15 barriers of small molecules on Ru, Rh, Ir and NiAl, derived from measurements (three are those of functionals that match molecular beams, one of them RPBE), the mean absolute error was 0.41 eV (46% of the mean size) in rev-vdW-DF2, 0.50 (55%) in r²SCAN+rVV10, 0.35 (39%) in optB88-vdW and 0.16 (18%) in RPBE. On average rev-vdW-DF2 put the 7 from the gas 0.56 eV (77%) too low, the 5 splittings on the surface 0.29 eV (31%) too low and the 3 recombinations 0.28 eV (22%) too high. In rev-vdW-DF2, 29 differences between them of over 0.2 eV (0.87 on average) were 58% off, and 86% had the right sign. So rev-vdW-DF2 missed our pass mark (0.2 eV and 25%, with differences under 50% off and 85% right in sign). RPBE met it. Trends between faces are barely tested. No measured case had a halogen, a precursor or a large ligand, or was on Mo or a silicide.", "A random 162 steps were searched again on PET-MAD alone, about three times as hard and from another seed. In rev-vdW-DF2 its top was over 0.1 eV lower (about 14% of a typical barrier) in 24, and that much higher in 11. Only 10 of the lower ones were converged saddles that lead to the products, and those were at most 0.5 eV lower.", "As a test of the program alone, VASP made r²SCAN+rVV10 single points on the same structures for 1099 steps of smaller fragments without spin. Its barriers differed from our DFT code's by a mean 0.004 eV (0.6% of their mean size), and by at most 0.03."], "outcome": "The top is a saddle that was converged on DFT's forces, with a negative curvature along its mode. DFT relaxations from its two sides gave the structures before and after it. Those could stop at 0.05 eV/Å, so either may be a shelf and no true minimum.", "top_above_the_reactants_eV": {"rev-vdW-DF2": 1.3, "r²SCAN+rVV10": 1.41, "optB88-vdW": 1.33, "RPBE": 1.39, "range": "0.11 eV, 8% of their mean size (0.11 eV without RPBE)"}, "reaction_energy_eV": {"rev-vdW-DF2": 1.3, "r²SCAN+rVV10": 1.43, "optB88-vdW": 1.32, "RPBE": 1.31, "range": "0.13 eV, 10% of their mean size (0.13 eV without RPBE)", "signs": "agree"}, "rates": {"about": "By transition-state theory, at kT/h over the highest in free energy of the top and the two sides, with no tunnelling, diffusion or count of equivalent paths. Where two fragments meet, a constant is per site, and is to be multiplied by both coverages. The adsorbate's atoms vibrate harmonically on a rigid slab, with imaginary modes and those under 50 cm⁻¹ raised to that, which understates the entropy of what is loosely bound.", "°C": [200, 300, 400], "forward": {"rev-vdW-DF2_zero_point_change_to_the_top_eV": -0.16, "rev-vdW-DF2_prefactor_over_the_top_at_300_°C_per_s": "4.3e+12", "log10_rate_constant_per_s": {"rev-vdW-DF2": [0.4, 2.6, 4.1], "r²SCAN+rVV10": [-0.7, 1.7, 3.3], "optB88-vdW": [0.2, 2.4, 3.9], "RPBE": [-0.5, 1.8, 3.4], "range": [1.1, 0.9, 0.8], "range_without_RPBE": [1.1, 0.9, 0.8]}}, "backward": {"rev-vdW-DF2_zero_point_change_to_the_top_eV": -0.01, "rev-vdW-DF2_prefactor_over_the_top_at_300_°C_per_s": "2.5e+12", "log10_rate_constant_per_s": {"rev-vdW-DF2": [12.6, 12.5, 12.5], "r²SCAN+rVV10": [12.7, 12.6, 12.6], "optB88-vdW": [12.5, 12.5, 12.5], "RPBE": [11.6, 11.7, 11.8], "range": [1.1, 0.9, 0.8], "range_without_RPBE": [0.2, 0.1, 0.1]}}}, "in_rev-vdW-DF2": {"apart": {"HCOOH*": "O to 2 Mo; C to 1 Mo; O to 1 Mo", "I*": "I to 3 Mo", "HI*": "I to 2 Mo", "HCOO*": "O to 2 Mo (×2); C to 2 Mo"}, "along_the_path": {"before": {"eV_against_the_top_on_the_structures_mesh": -0.91, "parting_O4–H5_Å": 0.98, "forming_H5–I6_Å": 3.44, "bonded": "O to 2 Mo (×2); C to 1 Mo; I to 3 Mo"}, "top": {"eV_against_the_top_on_the_structures_mesh": 0.0, "parting_O4–H5_Å": 1.78, "forming_H5–I6_Å": 1.73, "bonded": "O to 2 Mo (×2); C to 1 Mo; I to 2 Mo"}, "after": {"eV_against_the_top_on_the_structures_mesh": -0.03, "parting_O4–H5_Å": 2.33, "forming_H5–I6_Å": 1.72, "bonded": "O to 2 Mo (×2); C to 2 Mo; I to 2 Mo"}}, "at_the_top": {"bonds_to_the_slab_Å": {"O1–Mo(s)": [2.16, 2.17], "C2–Mo(s)": [2.2], "O4–Mo(s)": [2.19, 2.22], "I6–Mo(s)": [2.84, 2.88]}, "own_bonds_Å": {"O1–C2": 1.37, "C2–H3": 1.1, "C2–O4": 1.39, "H5–I6": 1.73}, "bader_charge_e": -1.33, "bader_charges_e": {"O1": -1.1, "C2": 0.81, "H3": 0.07, "O4": -1.11, "H5": 0.06, "I6": -0.05}, "work_function_eV": {"clean": 4.84, "with_it": 4.23}, "d_band_centre_of_the_bonded_atoms_when_clean_eV": -0.21, "largest_move_of_a_slab_atom_Å": 0.12, "wavenumbers_cm-1": "216i 58 92 108 210 226 242 363 373 473 529 583 810 1006 1076 1276 1523 3004", "structure_Å": "O1 0.00 0.00 1.70; C2 1.05 -0.85 1.92; H3 1.60 -0.65 2.85; O4 0.80 -2.21 1.72; H5 1.21 -3.52 2.85; I6 1.59 -5.18 2.52; Mo(s) -1.46 0.16 0.12; Mo(s) 1.35 0.22 0.02; Mo(s) -0.62 -2.48 0.03; Mo(s) 2.17 -2.46 0.05; Mo(s) 0.31 -5.06 0.00; Mo(s) 3.09 -5.03 0.07"}}, "run_times": ["a search for a fragment's poses with the learned potential PET-MAD (69 atoms): 295 s on 16 vCPUs (AMD EPYC).", "a search for a step's saddles with the learned potential PET-MAD (70 atoms): 942 s on 16 vCPUs (AMD EPYC).", "rev-vdW-DF2 search for a saddle and its ends in our DFT code, with the learned potential PET-MAD choosing the steps (70 atoms): 701 s on 16 vCPUs (AMD EPYC).", "rev-vdW-DF2 relaxation of a slab in our DFT code (64 atoms): 29 s on 16 vCPUs (AMD EPYC).", "rev-vdW-DF2 single point on a slab in our DFT code, with a search for lower electronic states, 3 runs (64 to 70 atoms): 19 to 405 s each on 16 vCPUs (AMD EPYC).", "r²SCAN+rVV10 single point on a slab in our DFT code, with a search for lower electronic states, 2 runs (64 to 70 atoms): 123 to 200 s each on 16 vCPUs (AMD EPYC).", "optB88-vdW single point on a slab in our DFT code, with a search for lower electronic states, 2 runs (64 to 70 atoms): 37 to 97 s each on 16 vCPUs (AMD EPYC).", "RPBE single point on a slab in our DFT code, with a search for lower electronic states, 2 runs (64 to 70 atoms): 32 to 80 s each on 16 vCPUs (AMD EPYC).", "searches for saddles and their ends with a learned potential, and not DFT (70 atoms): 25 s on one shared H100.", "rev-vdW-DF2 force constants of an adsorbate by finite differences in our DFT code (70 atoms): 652 s on 16 vCPUs (AMD EPYC)."]}